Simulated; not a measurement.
{"formula": "CdNpO4", "space_group": "Cmmm", "property": "refractive index and optical absorption", "method": {"name": "r²SCAN by independent particles, moved to HSE06's gap, without excitons, local fields, phonons or spin–orbit coupling", "program": "dft", "known_error": "We have no test on magnets, and in our tests on 54 other crystals with direct gaps over 1.2 eV, it missed the refractive index measured below the gap by 3% on average."}, "notes": ["Spin–orbit coupling, which is left out, splits a partly filled f shell, and may change the gap and this spectrum markedly.", "The onsets share the error of HSE06's gap. We have no test on such magnets, and in our tests on four magnetic dioxides of actinides HSE06 missed the measured gap by 0.3 eV on average.", "The remaining notes are on the crystal's structure and ground state.", "A partly filled 5f shell has several states in r²SCAN, and a calculation can end in one that is up to 0.1 eV per atom above the lowest, with another gap and another ranking of the magnetic orders.", "The ground state's moments on neptunium are the spins alone, without the orbital moments that spin–orbit coupling brings. The real moments on neptunium, and their order, may be quite different, or they may vanish.", "r²SCAN puts the filled 5f levels of neptunium too high and the empty ones too low, so the real gap may be much wider than r²SCAN's, as it was by 1.5 to 2 eV in our tests of three dioxides.", "With spin–orbit coupling a gap in r²SCAN is usually too narrow, so it needn't be nearer the real one than the gap without.", "r²SCAN can choose the wrong magnetic order, or give one to a crystal that really has none."], "caution": "Some of these results are doubtful; see the notes after them.", "structure": {"cell": {"a": 6.839, "b": 7.054, "c": 3.493}, "sites": [["Cd", "2a", 0, 0, 0], ["Np", "2c", 0.5, 0, 0.5], ["O", "4h", 0.2192, 0, 0.5], ["O", "4i", 0, 0.3195, 0]], "relaxed_in": "r²SCAN", "starting_structure": "a calculated one, made by putting other elements into a structure from the Materials Project or the Crystallography Open Database and relaxing it with the learned potential PET-OMat"}, "values": {"refractive_index_at_long_wavelengths": 2.15, "electronic_permittivity": 4.63, "refractive_index_at_589_nm": 2.22, "refractive_index_at_589_nm_by_polarisation": {"along a": 2.28, "along b": 2.01, "along c": 2.36}, "birefringence_at_long_wavelengths": 0.301, "birefringence_at_589_nm": 0.343, "abbe_number": 22, "onset_of_direct_absorption_at_1_per_μm_eV": 4.12, "onset_above_band_gap_eV": 0.86, "onset_of_direct_absorption_at_10_per_μm_eV": 4.25, "direct_absorption_at_589_nm_per_μm": 0, "efficiency_of_an_ideal_solar_cell_0.5_μm_thick_by_direct_absorption_percent": 0.3}, "ground_state": {"method": "r²SCAN", "program": "dft", "energy_above_hull_meV_per_atom": 0, "magnetic_order": "antiferromagnetic"}, "notes_on_the_results": {"notes": ["Every transition is moved up by 1.86 eV, which makes the least direct gap 3.31 eV, as in HSE06. The band gap in HSE06 is 3.26 eV, and without phonons nothing is absorbed between the two.", "The transition across r²SCAN's least direct gap is forbidden or nearly so: its Kane energy 2|p|²/m is under 0.01 eV. The first transition at that point whose mean Kane energy is 1 eV or more lies 2.84 eV higher.", "Direct absorption that is under 1 per μm, but can still matter in a thick piece, begins at the least direct gap of 3.31 eV.", "Some polarisation reaches 1 per μm at 3.95 eV, and at 4.15 eV all of them do, a spread of 0.21 eV. By axis, it is first reached at 4.13 eV along a, 3.95 eV along b and 4.15 eV along c. In between, the strongest absorption falls back to 0.79 per μm, at 4.08 eV.", "Up to 10 eV, the mean ε₂, smoothed by 0.1 eV, has peaks of 4.1 at 4.5 eV, 4.2 at 5.5 eV, 6.7 at 7.8 eV and 3.9 at 9.4 eV.", "The shift exceeds the gap that it corrects, so the strength of the absorption near the edge is uncertain. Where that absorption is strong, the index is uncertain too, even at long wavelengths. In a magnet one shift for all transitions is crude, and those within an ion's own shell, which colour many such crystals, are missing. With Np, spin–orbit coupling could lower the edge by anything from almost nothing to about 1.2 eV, and no value from this spectrum is corrected for that. If p, d or f levels of Np form a band edge, spin–orbit coupling mixes them, which can brighten a weak or forbidden transition, though not one that parity forbids, and can shrink the spread between polarisations. r²SCAN misplaces the f levels of Np, so the transitions from or to them are unreliable."]}, "run_times": {"this_property": ["HSE06 single point with band energies, 2 runs (12 atoms, 50 k-points, bands at 5 k-points, spin-polarised): 1.7 to 6.2 min each on 16 vCPUs (AMD EPYC).", "PBEsol+U single point, 2 runs (12 atoms, 18 k-points, spin-polarised): 5 to 7 s each on 4 vCPUs (AMD EPYC 9R45).", "PBEsol+U search for the lowest filling of the orbitals (12 atoms, 18 k-points, spin-polarised, light settings): 19 s on 4 vCPUs (Intel Xeon Platinum 8259CL).", "r²SCAN single point with independent-particle optics, 2 runs (12 atoms, 324 k-points, spin-polarised): 43 s (1 k-point for the optics, 40 empty bands) and 8.0 min (61 empty bands, k·p interpolation between the k-points) on 16 vCPUs (Intel Xeon).", "Together these used 4.5 vCPU-hours."]}}